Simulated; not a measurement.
{"material": "ZrO2 with Lu on 12.5% of the cation sites and compensating vacancies on 3.12% of the O sites, stress-free", "series": ["ZrO2 with 4 X on cation sites and 2 anion vacancies, in a cell of 32 formula units, stress-free: the element X changes", "Fluorite oxides with 4 Lu on cation sites and 2 anion vacancies, in a cell of 32 formula units, stress-free: the host changes", "ZrO2 with 2n Lu on cation sites and n anion vacancies, in a cell of 32 formula units, stress-free: the number n changes"], "method": "Plane-wave PAW DFT in our DFT code, with static nuclei, in a neutral periodic cell of 32 formula units, Zr28Lu4O62. Structures were searched with the learned potential PET-MAD, which also proposed the steps, and relaxed on r²SCAN+rVV10's forces at the k-point (¼, ¼, ¼). Values in r²SCAN, PBEsol and LDA are each relaxed again in that functional, on its own lattice, and HSE06's are single points on the r²SCAN+rVV10 structures. Energies, gaps and charges are taken on four k-points that include Γ, after a search for lower electronic states, which also tries spin in the main method, and in the others if the gap is narrow. A gap is between the last filled and the first empty level there, a defect's included. The smooth cutoff is centred at 570 eV, or 510 eV in HSE06. The cell's edges are free and its angles held, but for the monoclinic phase's own. The polar phase's long axis is a, its polar and spacer layers alternate along b, and its polar axis is c. Space groups are those of the pure oxides. Each phase was tested for a plateau by relaxing its atoms further, towards 0.001 eV/Å, and then its cell if they moved, and any fall of over 0.5 meV per formula unit was kept. The cations are in one fixed quasi-random arrangement. Coordinations are Hoppe's effective ones, with their weighted bond lengths. PET-MAD tried each compensating vacancy or guest anion on each site in turn, separately in each stress-free phase. With several such vacancies that reaches only a few of their arrangements, so a phase's lowest one may lie several to tens of meV per formula unit under the one that is given. The search for the tetragonal phase leans against forms in which Hf and Zr lose their eighth bond, and of two searches for a sevenfold phase, one that keeps it whole is preferred to one that half collapses. Two cells' levels are lined up by the mean electrostatic potential at their O atoms. There is no vibrational, surface or interface energy.", "known_errors": ["The checks against measurements give mean differences, for r²SCAN+rVV10 unless another method is named. Our marks were set beforehand. A value's is in brackets, and changes between compositions or stresses have to be within 50% of their size, with 80% going the right way.", "The polar phase's lattice constants, against measured ones of HfO2 with Ce, Y or Zr and of ZrO2: 0.6% off on 16 values (mark 1%). This met our marks.", "The HSE06 gap, against a film of Hf0.5Zr0.5O2: 6% too high on 1 value (mark 10%). This met our marks.", "The tetragonal phase's energy over the monoclinic's at 0 K, against the heats of that change in hot HfO2 and ZrO2: 28% too high on 2 values (mark 30%); the change is 98% off. This missed our marks.", "Whether the dopants with which one lab found a high remanent polarisation (Y, La, Sr, Ba, Nd, Sm and Er) favour polar over monoclinic HfO2, at 6.25%, more than those with a low one (Al, Ga, In, Mg, Co and Ni): 42 of 42 pairs go the right way. This met our marks. The order within either group wasn't tested.", "Which way HfO2's phases move with more Y, Sr, Ba, Mg or Ce, against experiment: 5 of 6 go the right way. This met our marks. The wrong one is Mg's.", "Other dopants weren't checked, nor the effects of vacancies or strain.", "VASP's r²SCAN+rVV10 differs by 6% on 23 energies (of 36 meV per formula unit on average).", "In undoped crystals, on 33 energies (of 47 meV per formula unit on average), the differences from the RPA are 6% for r²SCAN+rVV10, 33% for r²SCAN, 13% for PBEsol, 35% for LDA and 50% for HSE06.", "A doped cell's stress-free phases are searched twice, the second time harder. So a lower form may remain.", "Another quasi-random arrangement of the dopants changed 84 energies between phases by 24% on average, and 28 meV per formula unit at most."], "energy_over_the_polar_phase_meV_per_formula_unit": {"monoclinic (P2₁/c)": {"r²SCAN+rVV10": -20.6, "r²SCAN": -35.8, "PBEsol": -38.2, "LDA": -24.0, "HSE06": -45.2, "methods_agree_on_the_sign": "yes"}, "antipolar orthorhombic (Pbca)": {"r²SCAN+rVV10": -11.0, "r²SCAN": -8.9, "PBEsol": -10.1, "LDA": -10.0, "HSE06": -7.2, "methods_agree_on_the_sign": "yes"}, "tetragonal (P4₂/nmc)": {"r²SCAN+rVV10": -33.2, "r²SCAN": -24.9, "PBEsol": -30.9, "LDA": -51.7, "HSE06": -26.3, "methods_agree_on_the_sign": "yes"}}, "lowest_of_these": {"r²SCAN+rVV10": "tetragonal", "r²SCAN": "monoclinic", "PBEsol": "monoclinic", "LDA": "tetragonal", "HSE06": "monoclinic"}, "r²SCAN+rVV10_over_the_polar_phase_in_two_other_quasi_random_arrangements_searched_once_meV_per_formula_unit": [{"monoclinic": -22.7, "antipolar": -14.2, "tetragonal": -34.1}, {"monoclinic": -26.5, "antipolar": -5.0, "tetragonal": -33.2}], "changes": {"from": "ZrO2, stress-free", "the monoclinic (P2₁/c) phase's energy over the polar phase's, in meV per formula unit": {"r²SCAN+rVV10": 13.6, "r²SCAN": 14.6, "PBEsol": 14.5, "LDA": 15.5, "HSE06": 17.5, "methods_agree_on_the_sign": "yes"}, "the antipolar orthorhombic (Pbca) phase's energy over the polar phase's, in meV per formula unit": {"r²SCAN+rVV10": 2.8, "r²SCAN": 1.1, "PBEsol": 1.1, "LDA": 3.2, "HSE06": 0.2, "methods_agree_on_the_sign": "too close to tell"}, "the tetragonal (P4₂/nmc) phase's energy over the polar phase's, in meV per formula unit": {"r²SCAN+rVV10": -60.0, "r²SCAN": -55.3, "PBEsol": -56.9, "LDA": -61.8, "HSE06": -58.0, "methods_agree_on_the_sign": "yes"}, "the polar phase's gap, in eV": {"r²SCAN+rVV10": -0.35, "r²SCAN": -0.32, "PBEsol": -0.29, "LDA": -0.31, "HSE06": -0.36, "methods_agree_on_the_sign": "yes"}, "the polar phase's last filled and first empty levels, in eV": {"HSE06": [0.05, -0.32]}}, "phases": {"polar orthorhombic (Pca2₁)": {"search": "PET-MAD relaxed 171 starts, of which 164 kept this phase, and r²SCAN+rVV10 refined 18.", "r²SCAN+rVV10": {"a_b_c_A": [5.254, 5.098, 5.122], "volume_per_cation_site_A3": 34.3, "by_element": {"Lu": {"coordination": 6.6, "bond_A": 2.237, "bader_charge_e": 2.22}, "Zr": {"coordination": 6.5, "bond_A": 2.138, "bader_charge_e": 2.68}, "O": {"coordination": 3.4, "bond_A": 2.148, "bader_charge_e": -1.35}}, "mean_anion_shifts_from_fluorite_A": {"tetragonal_along_a": 0.298, "polar_along_c": 0.226, "antipolar_along_c": 0.215}, "rms_shift_from_the_pure_phase_A": 0.2}, "r²SCAN": {"a_b_c_A": [5.271, 5.108, 5.135]}, "PBEsol": {"a_b_c_A": [5.243, 5.086, 5.111]}, "LDA": {"a_b_c_A": [5.192, 5.053, 5.07]}, "gap_eV": {"r²SCAN+rVV10": 4.05, "r²SCAN": 4.08, "PBEsol": 3.58, "LDA": 3.59, "HSE06": 5.16}, "lowest_sites_found": [{"what": "anion vacancy", "bonded_sites": ["Zr", "Zr", "Zr"], "nearest_dopant_A": 3.5, "nearest_vacancy_A": 3.0}, {"what": "anion vacancy", "bonded_sites": ["Lu", "Zr", "Zr"], "nearest_dopant_A": 2.0, "nearest_vacancy_A": 3.0}]}, "monoclinic (P2₁/c)": {"search": "PET-MAD relaxed 171 starts, of which 171 kept this phase, and r²SCAN+rVV10 refined 18.", "r²SCAN+rVV10": {"a_b_c_A": [5.299, 5.166, 5.24], "angles_deg": [90.0, 90.0, 99.0], "volume_per_cation_site_A3": 35.41, "by_element": {"Lu": {"coordination": 6.5, "bond_A": 2.222, "bader_charge_e": 2.21}, "Zr": {"coordination": 6.5, "bond_A": 2.136, "bader_charge_e": 2.67}, "O": {"coordination": 3.4, "bond_A": 2.145, "bader_charge_e": -1.35}}}, "r²SCAN": {"a_b_c_A": [5.333, 5.188, 5.241], "angles_deg": [90.0, 90.0, 99.3]}, "PBEsol": {"a_b_c_A": [5.303, 5.164, 5.224], "angles_deg": [90.0, 90.0, 99.5]}, "LDA": {"a_b_c_A": [5.248, 5.121, 5.19], "angles_deg": [90.0, 90.0, 99.4]}, "gap_eV": {"r²SCAN+rVV10": 3.83, "r²SCAN": 3.85, "PBEsol": 3.4, "LDA": 3.36, "HSE06": 4.94}, "last_filled_and_first_empty_levels'_shifts_from_the_polar_phase_eV": {"HSE06": [-0.02, -0.24]}, "lowest_sites_found": [{"what": "anion vacancy", "bonded_sites": ["Zr", "Zr", "Zr"], "nearest_dopant_A": 4.3, "nearest_vacancy_A": 4.0}, {"what": "anion vacancy", "bonded_sites": ["Lu", "Zr", "Zr"], "nearest_dopant_A": 2.0, "nearest_vacancy_A": 4.0}]}, "antipolar orthorhombic (Pbca)": {"search": "PET-MAD relaxed 171 starts, of which 171 kept this phase, and r²SCAN+rVV10 refined 18.", "r²SCAN+rVV10": {"a_b_c_A": [5.25, 5.079, 5.123], "volume_per_cation_site_A3": 34.15, "by_element": {"Lu": {"coordination": 6.6, "bond_A": 2.238, "bader_charge_e": 2.22}, "Zr": {"coordination": 6.6, "bond_A": 2.141, "bader_charge_e": 2.68}, "O": {"coordination": 3.4, "bond_A": 2.149, "bader_charge_e": -1.35}}}, "r²SCAN": {"a_b_c_A": [5.262, 5.092, 5.137]}, "PBEsol": {"a_b_c_A": [5.239, 5.069, 5.112]}, "LDA": {"a_b_c_A": [5.197, 5.033, 5.07]}, "gap_eV": {"r²SCAN+rVV10": 4.18, "r²SCAN": 4.21, "PBEsol": 3.7, "LDA": 3.7, "HSE06": 5.31}, "last_filled_and_first_empty_levels'_shifts_from_the_polar_phase_eV": {"HSE06": [-0.1, 0.05]}, "lowest_sites_found": [{"what": "anion vacancy", "bonded_sites": ["Lu", "Zr", "Zr"], "nearest_dopant_A": 2.1, "nearest_vacancy_A": 3.0}, {"what": "anion vacancy", "bonded_sites": ["Zr", "Zr", "Zr"], "nearest_dopant_A": 3.6, "nearest_vacancy_A": 3.0}]}, "tetragonal (P4₂/nmc)": {"search": "PET-MAD relaxed 171 starts, of which 171 kept this phase, and r²SCAN+rVV10 refined 18.", "r²SCAN+rVV10": {"a_b_c_A": [5.105, 5.111, 5.151], "volume_per_cation_site_A3": 33.6, "by_element": {"Lu": {"coordination": 7.7, "bond_A": 2.291, "bader_charge_e": 2.24}, "Zr": {"coordination": 6.8, "bond_A": 2.158, "bader_charge_e": 2.69}, "O": {"coordination": 3.5, "bond_A": 2.172, "bader_charge_e": -1.36}}, "rms_shift_from_the_pure_phase_A": 0.18, "share_of_Hf_and_Zr_with_eight_bonds_of_those_that_vacancies_allow": 0.9}, "r²SCAN": {"a_b_c_A": [5.119, 5.122, 5.173]}, "PBEsol": {"a_b_c_A": [5.093, 5.098, 5.134]}, "LDA": {"a_b_c_A": [5.051, 5.058, 5.076]}, "gap_eV": {"r²SCAN+rVV10": 4.26, "r²SCAN": 4.31, "PBEsol": 3.74, "LDA": 3.65, "HSE06": 5.51}, "last_filled_and_first_empty_levels'_shifts_from_the_polar_phase_eV": {"HSE06": [-0.03, 0.33]}, "lowest_sites_found": [{"what": "anion vacancy", "bonded_sites": ["Zr", "Zr", "Zr", "Zr"], "nearest_dopant_A": 4.2, "nearest_vacancy_A": 5.7}, {"what": "anion vacancy", "bonded_sites": ["Zr", "Zr", "Zr", "Zr"], "nearest_dopant_A": 4.0, "nearest_vacancy_A": 5.7}]}, "non-polar orthorhombic (Pbcn)": {"search": "PET-MAD relaxed 387 starts, of which 0 kept this phase, and r²SCAN+rVV10 refined 2.", "not_found": "In r²SCAN+rVV10 it relaxed to a structure nearer to the tetragonal phase. It ended 0.13 Å rms from the pure tetragonal phase, with 0 atoms over 0.7 Å from its sites, and 9% of the way to the antipolar phase. That end lies at -17.6 meV per formula unit from the polar phase."}}, "r²SCAN+rVV10_structure_of_the_polar_phase": {"cell_A": [[10.508, 0.0, 0.0], [0.0, 10.196, 0.0], [0.0, 0.0, 10.243]], "fractional_positions": {"Lu": "0.0118 0.0057 0.0047; 0.2391 0.5132 0.2546; 0.5104 0.5103 0.5006; 0.4853 0.7322 0.7523", "Zr": "0.0198 0.0067 0.4966; 0.9864 0.2426 0.2493; 0.9867 0.2452 0.7514; 0.0170 0.5080 0.0019; 0.0137 0.5058 0.4978; 0.9851 0.7398 0.2469; 0.9811 0.7397 0.7456; 0.2345 0.0070 0.2449; 0.2310 0.0204 0.7585; 0.2645 0.2458 0.0059; 0.2662 0.2448 0.5011; 0.2323 0.5073 0.7504; 0.2631 0.7433 0.9995; 0.2534 0.7401 0.5078; 0.5110 0.0073 0.9955; 0.5077 0.0170 0.5012; 0.4844 0.2427 0.2480; 0.4856 0.2446 0.7565; 0.5160 0.5055 0.9978; 0.4967 0.7351 0.2351; 0.7349 0.0098 0.2479; 0.7562 0.0079 0.7630; 0.7646 0.2454 0.0047; 0.7657 0.2395 0.4999; 0.7352 0.5052 0.2500; 0.7343 0.5058 0.7466; 0.7648 0.7393 0.9916; 0.7620 0.7369 0.4922", "O": "0.1347 0.1450 0.1269; 0.1183 0.1431 0.3761; 0.1358 0.1412 0.6255; 0.1208 0.1448 0.8708; 0.0659 0.4079 0.1783; 0.1829 0.4118 0.4411; 0.0632 0.4103 0.6808; 0.1833 0.4102 0.9305; 0.1319 0.6491 0.1228; 0.1103 0.6463 0.3794; 0.1278 0.6402 0.6260; 0.1116 0.6443 0.8732; 0.0735 0.9042 0.1836; 0.1898 0.9076 0.4225; 0.0939 0.8923 0.6628; 0.1757 0.9009 0.9155; 0.3857 0.1043 0.1263; 0.3705 0.0938 0.3779; 0.3860 0.1143 0.6324; 0.3646 0.1109 0.8799; 0.3223 0.3375 0.1748; 0.4259 0.3357 0.4200; 0.3161 0.3412 0.6808; 0.4330 0.3410 0.9272; 0.3917 0.6094 0.1226; 0.3704 0.6501 0.3774; 0.3660 0.6068 0.6303; 0.3634 0.6064 0.8794; 0.3282 0.8455 0.1743; 0.4054 0.8620 0.5915; 0.4153 0.8554 0.9095; 0.6341 0.1398 0.1253; 0.6185 0.1434 0.3757; 0.6362 0.1074 0.6278; 0.6175 0.1389 0.8762; 0.5705 0.4057 0.1735; 0.6861 0.4019 0.4241; 0.5711 0.4013 0.6794; 0.6833 0.4044 0.9252; 0.6371 0.6401 0.1204; 0.6196 0.6414 0.3662; 0.6368 0.6445 0.6234; 0.6195 0.6327 0.8763; 0.5747 0.9029 0.1618; 0.6448 0.8914 0.4212; 0.6611 0.8916 0.8966; 0.8793 0.1098 0.1338; 0.8639 0.1009 0.3811; 0.8956 0.1028 0.6305; 0.8654 0.1162 0.8802; 0.8195 0.3425 0.1781; 0.9331 0.3356 0.4301; 0.8148 0.3344 0.6780; 0.9339 0.3427 0.9294; 0.8828 0.6089 0.1213; 0.8667 0.6035 0.3727; 0.8814 0.6063 0.6225; 0.8662 0.6063 0.8718; 0.8211 0.8470 0.1636; 0.9239 0.8453 0.4206; 0.8118 0.8467 0.6606; 0.9104 0.8526 0.8992"}}, "run_times": ["one phase's search with PET-MAD, and its r²SCAN+rVV10 relaxations in our DFT code, 20 runs (94 atoms): 454 to 6,879 s each on 8 vCPUs (AMD EPYC, Intel Xeon).", "tighter r²SCAN+rVV10 relaxations of the phases in our DFT code, 12 runs (94 atoms): 58 to 191 s each on 8 vCPUs (Intel Xeon).", "r²SCAN+rVV10 single points in our DFT code, with a search for lower electronic states and Bader charges (94 atoms): 1,828 s on 16 vCPUs (Intel Xeon).", "the phases, bands and saddle relaxed again in r²SCAN, in our DFT code, with steps from PET-MAD (94 atoms): 2,199 s on 8 vCPUs (Intel Xeon).", "tighter r²SCAN relaxations of the phases in our DFT code (94 atoms): 549 s on 8 vCPUs (Intel Xeon).", "r²SCAN single points in our DFT code, with a search for lower electronic states (94 atoms): 192 s on 16 vCPUs (AMD EPYC 9R45).", "the phases, bands and saddle relaxed again in PBEsol, in our DFT code, with steps from PET-MAD (94 atoms): 1,095 s on 8 vCPUs (Intel Xeon).", "tighter PBEsol relaxations of the phases in our DFT code (94 atoms): 243 s on 8 vCPUs (Intel Xeon).", "PBEsol single points in our DFT code, with a search for lower electronic states (94 atoms): 134 s on 16 vCPUs (Intel Xeon Platinum 8259CL).", "the phases, bands and saddle relaxed again in LDA, in our DFT code, with steps from PET-MAD (94 atoms): 542 s on 8 vCPUs (Intel Xeon).", "tighter LDA relaxations of the phases in our DFT code (94 atoms): 1,025 s on 8 vCPUs (Intel Xeon).", "LDA single points in our DFT code, with a search for lower electronic states (94 atoms): 93 s on 16 vCPUs (Intel Xeon Platinum 8375C).", "HSE06 single points in our DFT code, with a search for lower electronic states (94 atoms): 3,930 s on 16 vCPUs (Intel Xeon Platinum 8375C).", "r²SCAN+rVV10 single points in our DFT code, with a search for lower electronic states, 2 runs (94 atoms): 69 to 79 s each on 16 vCPUs (AMD EPYC).", "HSE06 single points in our DFT code, with a search for lower electronic states (94 atoms): 13 s on one H100."]}